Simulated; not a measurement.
{"formula": "Ag3AlF6", "space_group": "C2/m", "property": "band gap under pressure", "method": {"name": "r²SCAN, from cells of slightly less and more volume with the shape and atoms relaxed, at 0 K", "program": "dft", "known_error": "In our tests of r²SCAN on nine mostly stiff crystals without moments, the gap's dE/d ln V was on average 1.0 eV from the measured one and its dE/dP 7 meV per GPa, though a soft crystal's error per GPa can be many times that."}, "notes": ["The remaining notes are on the crystal's structure and ground state.", "r²SCAN puts Cu's and Ag's filled d levels too high, so such a compound's gap is typically 1 to 2 eV too narrow, and can close."], "values": {"gap_slope_with_pressure_meV_per_GPa": -26.9, "gap_slope_with_log_volume_eV": 1.67, "least_direct_gap_slope_with_log_volume_eV": 1.46, "hydrostatic_bulk_modulus_GPa": 62.4}, "structure": {"cell": {"a": 9.651, "b": 5.435, "c": 6.165, "beta": 127.23}, "sites": [["Ag", "2a", 0, 0, 0], ["Ag", "4i", 0.2996, 0, 0.8112], ["Al", "2d", 0, 0.5, 0.5], ["F", "4i", 0.287, 0, 0.4265], ["F", "8j", 0.0729, 0.2671, 0.7571]], "relaxed_in": "r²SCAN", "starting_structure": "a calculated one from the Open Quantum Materials Database"}, "ground_state": {"method": "r²SCAN", "program": "dft", "energy_above_hull_meV_per_atom": 1, "band_gap_eV": 1.82, "magnetic_order": "none"}, "notes_on_the_results": {"notes": ["With 2% less and more volume (steps of 0.02 in ln V), and the shape and atoms relaxed, the pressure changes by +1.35 and −1.14 GPa, which is a bulk modulus of 62.4 GPa. Each 1% of volume changes a by 0.39%, b by 0.58% and c by −0.07%, and the angles too.", "The r²SCAN gap changes by −32 meV when squeezed and by +35 meV when stretched, so dE/d ln V is 1.67 eV and dE/dP is −26.9 meV per GPa.", "The least direct gap changes by −30 meV when squeezed and by +29 meV when stretched, so its dE/d ln V is 1.46 eV and its dE/dP is −23.4 meV per GPa."]}, "run_times": {"this_property": ["r²SCAN relaxation in a fixed cell, 9 runs (10 atoms, 294 k-points): from 9 s (1 step) to 21 s (4 steps) on 16 vCPUs (AMD EPYC), summing to 2.0 min.", "r²SCAN single point with band energies, 3 runs (10 atoms, 72 k-points): from 9 s (bands at 63 k-points) to 10 s (bands at 74 k-points) on 4 vCPUs (AMD EPYC), summing to 28 s.", "Together these used 34 vCPU-minutes."]}}